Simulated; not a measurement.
{"formula": "Cu2SnS3", "space_group": "Cc", "property": "core-level shift in X-ray photoemission", "of": {"line": "S 2p", "reference": "2H-TaS₂, in space group 194"}, "method": {"name": "r²SCAN without spin–orbit coupling, with a core electron lifted to the Fermi level on one atom in a supercell of 36 atoms, and the valence electrons relaxed (ΔSCF). Our own script subtracts the reference crystal's result", "program": "VASP 6.6.1", "known_error": "In our tests on 43 lines of metals it missed the measured shifts by 0.3 eV on average, and Pd's and Pt's in intermetallics were about 0.6 too high."}, "notes": ["The sites of S are numbered as the structure lists them, and a value without a site is the mean over its atoms.", "A positive shift is a higher binding energy than the reference's. The initial-state part is from the level's depth in the ground state, and the screening part is positive where the hole is screened less well than in the reference. Satellites, vibrations and surfaces are left out.", "The level's depth is from the crystal's own cell, and the screening part from two runs of the supercell with the same settings, with the hole and without. There the hole's atom is a species of its own, and the others may have softer PAW files.", "The reference was calculated at its measured structure.", "The remaining notes are on the crystal's structure and ground state.", "r²SCAN puts Cu's and Ag's filled d levels too high, so such a compound's gap is typically 0.6 to 1.1 eV too narrow, and can close."], "structure": {"cell": {"a": 6.642, "b": 11.503, "c": 6.664, "beta": 109.65}, "sites": [["Cu", "4a", 0, 0.0816, 0], ["Cu", "4a", 0.0091, 0.2478, 0.4991], ["Sn", "4a", 0.0205, 0.4071, 0.0164], ["S", "4a", 0.3707, 0.0904, 0.1166], ["S", "4a", 0.3752, 0.2608, 0.6348], ["S", "4a", 0.4056, 0.4154, 0.135]], "relaxed_in": "r²SCAN", "starting_structure": "a measured one from the Crystallography Open Database"}, "values": {"binding_energy_from_the_fermi_level_eV": 162.49, "binding_energy_shift_eV": 1.68, "initial_state_part_eV": 1.4, "screening_part_eV": 0.28, "binding_energy_from_the_fermi_level_by_site_eV": {"S1": 162.77, "S2": 162.33, "S3": 162.36}, "binding_energy_shift_by_site_eV": {"S1": 1.96, "S2": 1.52, "S3": 1.55}, "initial_state_part_by_site_eV": {"S1": 1.8, "S2": 1.19, "S3": 1.22}, "screening_part_by_site_eV": {"S1": 0.16, "S2": 0.33, "S3": 0.33}, "counted_from": "the Fermi level", "reference_counted_from": "the Fermi level"}, "ground_state": {"method": "r²SCAN", "program": "our DFT code", "energy_above_hull_meV_per_atom": 19, "magnetic_order": "none"}, "notes_on_the_results": {"notes": ["The supercell has few carriers with which to screen the hole at S1, S2 and S3, and its Fermi level rises by 0.4 eV, so the energy may be too high by up to that much."]}, "run_times": {"this_property": ["VASP, r²SCAN ground state with its core levels, 2 runs: 26 s (6 atoms, 900 k-points) and 4.7 min (12 atoms, 448 k-points) on 16 vCPUs (Intel Xeon).", "VASP, r²SCAN ΔSCF core-level binding energy from a ground state and a core-hole run, 4 runs: from 9.0 min (36 atoms, 36 k-points) to 13 min (54 atoms, 48 k-points) on 16 vCPUs, summing to 41 min.", "Together these used 12 vCPU-hours.", "Its runs, timed or not, include those on its reference."]}}